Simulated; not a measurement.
{"formula": "SnTe", "space_group": "Fm-3m", "property": "a calculation that gave no result", "of": "the cohesive energy, and the share of it that comes from correlation", "method": {"name": "AFQMC on cohesion, starting from the crystal as relaxed in r²SCAN", "program": "Our DFT code; VASP 6.6.1", "in_general": "Auxiliary-field quantum Monte Carlo (AFQMC), without a constraint, in a supercell of up to 168 electrons, carried to the infinite crystal by Hartree–Fock and the random-phase approximation (RPA). It leaves out vibrations and spin–orbit coupling. Our DFT code does the random walk, with harder atomic datasets than a ground state's, at their own cutoff. VASP gives Hartree–Fock and the RPA. Our own scripts choose the supercells, extrapolate in the basis and the k-mesh, and add the parts."}, "notes": ["Its times may leave out other runs that it had begun."], "structure": {"cell": {"a": 6.37}, "sites": [["Sn", "4a", 0, 0, 0], ["Te", "4b", 0.5, 0.5, 0.5]], "relaxed_in": "r²SCAN", "starting_structure": "a measured one from the Crystallography Open Database"}, "notes_on_the_results": {"notes": ["Starting from PBEsol's orbitals, Hartree–Fock gives it a gap of only 1.0 eV on one k-mesh, and this set-up takes the RPA on its orbitals only from a gap of 2 eV."]}, "run_times": {"this_calculation": ["Our DFT code, PBEsol ground state (2 atoms, 4×4×4 k-mesh): 1 s on 4 vCPUs (Intel Xeon)."]}}